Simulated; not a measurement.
{"formula": "Pt2SnSi", "space_group": "Pmmn", "property": "electric field gradients and quadrupole couplings", "method": {"name": "r²SCAN", "program": "dft", "known_error": "These runs use's own PAW data, which differ from the ground state's."}, "notes": ["The gradients are for atoms at rest. Vzz is the tensor's principal value of largest size.", "Spin–orbit coupling is left out, which can move the gradients at and beside Pt and Sn. In our tests it moved some heavy elements' by next to nothing, and Bi's in Bi₂Se₃ by over half.", "We haven't compared a gradient at Pt with measurement, so the known error doesn't cover it."], "caution": "Some of these results are doubtful; see the notes after them.", "structure": {"origin_choice": 2, "cell": {"a": 3.89, "b": 5.409, "c": 6.828}, "sites": [["Pt", "4e", 0.25, 0.0044, 0.2134], ["Sn", "2a", 0.25, 0.25, 0.5809], ["Si", "2b", 0.25, 0.75, 0.9161]], "relaxed_in": "r²SCAN", "starting_structure": "a calculated one from the Alexandria database"}, "values": {"sites": {"Pt": {"Vzz_1e21_V_per_m2": -16.8, "asymmetry": 0.14, "Vzz_axis": "along b (towards a neighbouring Pt)"}, "Sn": {"Vzz_1e21_V_per_m2": 6.06, "asymmetry": 0.75}, "Si": {"Vzz_1e21_V_per_m2": -0.7, "asymmetry": 0.0}}}, "ground_state": {"method": "r²SCAN", "program": "dft", "energy_above_hull_meV_per_atom": 32, "magnetic_order": "none"}, "notes_on_the_results": {"notes": ["By Löwdin's projections in the DFT code, Pt's d orbitals hold 8.98 electrons, and dxy + dx²−y² − (dxz + dyz)/2 − dz² is +0.10, with z along the axis of Vzz. These counts move charge from anions to cations, so they compare only between sites with like neighbours, and to about 0.03 electron. A positive imbalance makes Vzz more positive, but uneven p orbitals, which aren't counted, often outweigh it.", "The gradient at Pt is what is left of large parts that cancel.", "At Sn and Si, a coarser mesh of k-points may change the gradient by up to a quarter, or by 0.04 × 10²¹ V/m² where it is small.", "The remaining notes are on the crystal's structure and ground state.", "The crystal's relaxation began in space group P2_1/m with 8 atoms in the primitive cell, and ended within 0.03 Å of the higher symmetry of space group Pmmn."]}, "run_times": {"this_property": ["r²SCAN single point with electric field gradients (8 atoms, 2,640 k-points): 37 s on 16 vCPUs (Intel Xeon).", "r²SCAN single point with electric field gradients on a coarser k-mesh as a check (8 atoms, 1,280 k-points): 1.8 min on 4 vCPUs (Intel Xeon).", "r²SCAN single point (8 atoms, 630 k-points): 7 s on 16 vCPUs (AMD EPYC).", "Together these used 19 vCPU-minutes."]}}